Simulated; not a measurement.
{"formula": "Li5CuTe3", "space_group": "C2/c", "property": "Bader charges", "method": {"name": "r²SCAN, with Bader's analysis of the density", "program": "our DFT code", "known_error": "In our tests on over 100 crystals, our DFT code's and VASP's mean charges of an element differed by 0.01 e in the median, and by about 0.3 e at most, in perchlorates, where our DFT code's match a calculation with all the electrons."}, "notes": ["Sites are numbered by element in the order of the structure's list, and are given only where an element's atoms differ by 0.05 e or more.", "A Bader charge is not an oxidation state: in a salt it's usually smaller, and in an alloy it also counts how the atoms share the space.", "Our own script averages the atoms' charges, and gives any maximum of the density on a bond between two like atoms of a non-metal or metalloid to those atoms.", "The values leave out spin–orbit coupling.", "The remaining notes are on the crystal's structure and ground state.", "r²SCAN puts Cu's and Ag's filled d levels too high, so such a compound's gap is typically 0.6 to 1.1 eV too narrow, and can close.", "With spin–orbit coupling a gap in r²SCAN is usually too narrow, so it needn't be nearer the real one than the gap without."], "structure": {"cell": {"a": 14.324, "b": 6.413, "c": 9.062, "beta": 108.41}, "sites": [["Li", "4e", 0, 0.2489, 0.25], ["Li", "8f", 0.1643, 0.2494, 0.5835], ["Li", "8f", 0.1646, 0.2503, 0.081], ["Cu", "4e", 0, 0.7438, 0.25], ["Te", "4a", 0, 0, 0], ["Te", "8f", 0.1631, 0.4932, 0.8314]], "relaxed_in": "r²SCAN", "starting_structure": "a calculated one from the Alexandria database"}, "values": {"mean_charges_e": {"Li": 0.88, "Cu": 0.22, "Te": -1.53}, "charges_of_unlike_sites_e": {"Te1": -1.46, "Te2": -1.57}, "mean_basin_volumes_Å3": {"Li": 4.0, "Cu": 18.7, "Te": 53.0}}, "ground_state": {"method": "r²SCAN", "program": "our DFT code", "energy_above_hull_meV_per_atom": 40, "magnetic_order": "none"}, "run_times": {"this_property": ["Our DFT code, r²SCAN single point with Bader charges (18 atoms, 108 k-points): 17 s on 16 vCPUs (Intel Xeon)."]}}